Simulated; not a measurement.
{"material": "amorphous In₅₂Sn₂₈Zn₂₀ oxide", "nominal_atomic_percent": {"In": 20.47, "O": 60.63, "Sn": 11.02, "Zn": 7.87}, "how_its_cells_were_made": "The learned potential PET-MAD-S 1.6 cooled 6 melts of about 100 atoms (starting temperature 3300 to 4200 K) at 73 to 93 K/ps, with its pressure corrected to DFT's, to 45% of their starting temperature, and then to 300 K in a few ps. VASP, in r²SCAN+rVV10 without spin, then relaxed each glass's atoms and volume at 0 K. Springs kept the hot anions from pairing. So fast a quench leaves more disorder than a real glass has, and the composition may really crystallise or unmix.", "cell": "Number 6 of 6. One cell's values scatter about the glass's.", "atoms_in_the_cell": {"In": 20, "O": 60, "Sn": 11, "Zn": 8}, "structure": {"method": "A learned potential's quench, last relaxed in r²SCAN+rVV10 by our DFT code.", "cubic_cell_side_angstrom": 10.843, "positions_angstrom": {"In": [[5.03, 8.22, 8.33], [1.87, 4.87, 4.46], [6.74, 3.25, 6.07], [5.43, 6.38, 0.51], [9.99, 1.29, 5.39], [5.21, 3.8, 3.36], [1.36, 10.48, 6.99], [1.7, 4.56, 9.29], [9.39, 9.76, 8.66], [7.58, 4.02, 0.33], [10.74, 8.97, 1.22], [2.74, 8.76, 10.38], [2.26, 1.3, 3.66], [10.38, 6.65, 3.44], [4.68, 5.96, 5.69], [7.23, 9.21, 0.38], [4.72, 8.89, 2.78], [4.07, 0.43, 8.59], [2.41, 6.06, 1.52], [9.09, 1.17, 1.23]], "O": [[0.77, 5.0, 0.34], [4.73, 3.59, 5.64], [0.57, 6.19, 8.62], [9.41, 3.34, 5.52], [3.15, 10.07, 3.67], [0.88, 0.27, 5.03], [7.1, 1.25, 1.76], [1.09, 2.61, 9.98], [10.25, 0.72, 7.61], [5.81, 10.49, 4.49], [5.78, 6.59, 7.36], [8.67, 5.48, 3.66], [9.66, 8.43, 10.17], [7.13, 2.84, 3.99], [6.09, 4.89, 9.77], [7.8, 4.3, 7.49], [8.0, 9.13, 7.21], [8.9, 6.61, 7.5], [3.17, 0.79, 6.71], [8.34, 7.9, 4.43], [1.39, 1.86, 1.83], [6.36, 5.22, 4.76], [0.06, 6.16, 5.74], [9.72, 1.66, 3.29], [1.67, 6.82, 3.39], [8.69, 5.48, 10.02], [7.32, 1.36, 6.87], [10.78, 8.83, 3.37], [1.77, 10.01, 0.99], [6.52, 7.55, 9.84], [2.37, 8.77, 5.99], [4.31, 1.88, 2.94], [8.45, 10.81, 4.86], [2.7, 5.83, 6.2], [1.95, 2.88, 5.03], [3.87, 7.61, 1.16], [5.19, 9.89, 7.08], [2.97, 7.66, 8.53], [10.42, 0.59, 10.51], [1.25, 7.51, 0.28], [5.39, 2.05, 8.66], [9.21, 3.37, 1.42], [8.87, 9.94, 1.65], [4.54, 9.63, 9.76], [10.81, 3.69, 7.95], [1.99, 10.65, 9.09], [3.64, 1.49, 10.67], [0.17, 4.44, 3.24], [5.42, 10.12, 1.3], [7.71, 10.55, 9.71], [0.01, 8.77, 7.25], [3.23, 3.64, 8.29], [6.41, 5.15, 1.95], [3.54, 5.05, 10.7], [6.61, 7.82, 1.87], [9.75, 7.01, 1.49], [5.68, 3.0, 0.55], [8.43, 2.46, 9.85], [3.45, 4.86, 3.01], [5.2, 7.48, 4.22]], "Sn": [[1.66, 0.91, 0.05], [10.36, 6.52, 10.47], [7.01, 6.63, 3.49], [1.52, 7.26, 7.12], [6.93, 10.38, 6.16], [9.1, 3.57, 3.48], [7.31, 6.01, 8.56], [4.55, 3.49, 9.8], [9.7, 4.89, 6.84], [5.14, 1.21, 1.26], [10.22, 2.14, 9.06]], "Zn": [[0.47, 3.52, 1.52], [7.15, 1.35, 8.87], [3.2, 2.77, 6.51], [9.21, 7.98, 6.17], [8.97, 9.51, 3.54], [3.99, 10.21, 5.48], [1.7, 8.81, 4.12], [7.05, 0.9, 3.63]]}}, "density": {"method": "The volume that VASP's r²SCAN+rVV10 gave after the learned potential's quench.", "known_error": "It was 4% from the measured density (root mean square) in 45 oxide glasses and dense films.", "g_per_cm3": 6.62}, "thermal_conductivity": {"method": "Calculated by the harmonic theory of Allen and Feldman, in r²SCAN+rVV10 without spin, by our plane-wave PAW DFT code. That relaxed the cell's atoms again at its volume, to 0.003 eV/Å, and found its force constants by perturbation theory, at 500 eV and Γ. They were interpolated to 4×4×4 wavevectors, with the long-ranged forces of the Born charges. A mode's diffusivity sums its couplings to the others by the heat flux, and we gave that sum's delta function a Gaussian's standard deviation of 1 meV, which is four spacings of the lower half of the modes. The modes have Bose–Einstein statistics, and the structure is frozen at every temperature. Anharmonicity, the long free paths of sound waves, any electrons' heat and a film's interfaces are left out.", "known_error": "It usually reads low, and it failed its check on films. For about 55 bulk oxide glasses at room temperature, it gave a median 0.8 of the measured value, and 0.65 to 1.1 for eight in ten. About a quarter of those were measured as diffusivities, which we multiplied by our own heat capacities. For 19 oxide and nitride films the median was 0.8 too, but that range was 0.5 to 1.6, and it predicted the changes between one laboratory's films no better than assuming none. In–Zn and In–Ga–Zn oxides read 0.45 to 0.75, and no oxide of Hf or Zr could be checked. Other temperatures are nearly unchecked, and the cold values can be much lower still, as Si₃N₄'s was at 100 K.", "at_300_k_w_per_m_k": 0.804, "along_x_y_and_z_at_300_k_w_per_m_k": [0.823, 0.806, 0.784], "by_temperature_w_per_m_k": {"100 K": 0.462, "150 K": 0.602, "200 K": 0.696, "250 K": 0.76, "300 K": 0.804, "400 K": 0.857, "500 K": 0.886, "600 K": 0.902}}, "dielectric_response": {"method": "Perturbation theory in r²SCAN+rVV10 by our DFT code, on a shifted 2×2×2 mesh, with the ions' part from the harmonic modes at Γ. One soft mode can dominate that part in a cell.", "known_error": "These weren't themselves checked against measurements. In 356 oxide cells both constants were a median 2% above those of a method in VASP, whose static constant erred by about 25% against measured oxides. That one was 1.6 to 1.8 times too high for five of nine films with much La or Zr, and only 0.4 to 0.6 of the four highest measured constants, those of Nb₂O₅, SrTa₂O₆, LaLuO₃ and a bismuth borate.", "electronic_dielectric_constant": 4.43, "static_dielectric_constant": 16.7, "mean_born_charges_e": {"In": 3.29, "O": -2.12, "Sn": 4.0, "Zn": 2.16}}, "run_times": ["r²SCAN+rVV10 relaxation, perturbation theory with a field and Allen–Feldman sums in our DFT code (99 atoms): 588 s on 16 vCPUs (AMD EPYC)."]}